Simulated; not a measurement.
{"formula": "CdAlRhS4", "space_group": "P4_122", "property": "effective masses", "method": {"name": "r²SCAN without spin–orbit coupling or phonons, as the bare bands' conductivity masses, averaged over each edge's carriers at 300 K", "program": "The DFT code and BoltzTraP2 26.3.1", "known_error": "We have no test on the edges of a gap that may lie between d levels, whose masses depend strongly on the functional."}, "notes": ["A carrier's mass is the harmonic mean over directions.", "The distance to the next band is the least at one k-point, among the states within 0.1 eV of the edge.", "Coordinates of k are in the reciprocal axes of the conventional cell.", "The remaining notes are on the crystal's structure and ground state.", "The gap in r²SCAN is typically 20 to 30% too narrow, by our tests."], "caution": "Some of these results are doubtful; see the notes after them.", "structure": {"cell": {"a": 7.233, "c": 10.233}, "sites": [["Cd", "4c", 0.2576, 0.2576, 0.375], ["Al", "4a", 0, 0.2456, 0], ["Rh", "4b", 0.5, 0.2472, 0], ["S", "8d", 0.0277, 0.2529, 0.7632], ["S", "8d", 0.2521, 0.4635, 0.9818]], "relaxed_in": "r²SCAN", "starting_structure": "a calculated one from the Open Quantum Materials Database"}, "values": {"electron_mass_mₑ": 0.94, "electron_masses_by_direction_mₑ": {"in the ab plane": 0.66, "along c": 6.5}, "electron_density_of_states_mass_mₑ": 1.8, "effective_density_of_conduction_states_at_300_K_per_cm3": 6.1e+19, "conduction_bottom_at": "near k = (0.5, 0.5, 0.36)", "distance_to_the_next_conduction_band_eV": 0.0, "hole_mass_mₑ": 2.1, "hole_masses_by_direction_mₑ": {"in the ab plane": 3.2, "along c": 1.3}, "hole_density_of_states_mass_mₑ": 3.4, "effective_density_of_valence_states_at_300_K_per_cm3": 1.6e+20, "valence_top_at": "X", "distance_to_the_next_valence_band_eV": 0.0}, "ground_state": {"method": "r²SCAN", "program": "dft", "energy_above_hull_meV_per_atom": 0, "magnetic_order": "none"}, "notes_on_the_results": {"notes": ["HSE06 puts the valence top at Γ, so the holes' masses may differ from these."]}, "run_times": {"this_property": ["r²SCAN single point with band energies, 5 runs (28 atoms, 36 k-points): from 17 s (bands at 18 k-points) to 2.8 min (bands at 320 k-points) on 16 vCPUs (Intel Xeon), summing to 7.2 min.", "r²SCAN single point with band energies, 2 runs (28 atoms, 36 k-points): 16 s (bands at 3 k-points) and 16 s (bands at 1 k-point) on 4 vCPUs (Intel Xeon).", "BoltzTraP2, band interpolation and Boltzmann transport (28 atoms, 13 bands, 343 irreducible k-points): 6 s on 4 vCPUs (AMD EPYC).", "Together these used 1.9 vCPU-hours."]}}